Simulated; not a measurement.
{"formula": "Ta3N5", "space_group": "Cmcm", "property": "point defect", "of": {"defect": "Co on Ta's site", "site": ["Ta", "4c", 0, 0.1968, 0.25]}, "method": {"name": "HSE06 supercell at one k-point, with the atoms relaxed from where r²SCAN left them after a search in PBEsol, and corrected for its size, with r²SCAN's changes of energy in a larger supercell of 160 atoms", "program": "VASP 6.6.1, with our DFT code for the band gap and the permittivities, and pydefect 0.10.1 for the correction", "known_error": "Twelve levels of V to Ni in five semiconductors, none an oxide or halide, lay 0.2 eV too near the valence band on average and up to 0.75; those tests had no larger supercell and no relaxation in the hybrid."}, "notes": ["An element's sites are numbered in the order in which the structure lists them.", "The remaining notes are on the crystal's structure and ground state.", "The gap in r²SCAN is typically 20 to 30% too narrow, by our tests."], "caution": "Some of these results are doubtful; see the notes after them.", "structure": {"cell": {"a": 3.873, "b": 10.26, "c": 10.296}, "sites": [["Ta", "4c", 0, 0.1968, 0.25], ["Ta", "8f", 0, 0.1334, 0.56], ["N", "4c", 0, 0.7631, 0.25], ["N", "8f", 0, 0.047, 0.1188], ["N", "8f", 0, 0.3079, 0.0741]], "relaxed_in": "r²SCAN", "starting_structure": "a measured one from the Crystallography Open Database"}, "values": {"stable_charges": null, "transition_levels": null}, "ground_state": {"method": "r²SCAN", "program": "our DFT code", "energy_above_hull_meV_per_atom": 0, "magnetic_order": "none"}, "notes_on_the_results": {"notes": ["Charges from +4 to −4 were calculated, in a supercell of 80 atoms whose images lie 10.3 Å apart. There, at one mean-value k-point, away from Γ, VASP relaxed 144 defect structures with PBEsol, and then, with r²SCAN, the best at each charge that the defect held. A relaxation stops, often at its first step in the second functional, once it is predicted to gain under 4 meV more in the first or 8 meV in the second, and that gain is counted. One that runs out of steps may have up to 50 meV left. The size correction (after Kumagai and Oba) uses a static permittivity of 33 to 56 by axis. Each of two sites of Ta had its own search through the charges. The numbers here are for the site Ta1, on which the defect costs least in r²SCAN, to within 0.05 eV, at a charge of +2.", "VASP then relaxed the perfect cell and ten of the defect's structures in HSE06, on the same lattice. The perfect cell's atoms moved by up to 0.01 Å, which gained 0.02 eV, and the defect's structures were given the same moves beforehand. The valence-band top is the perfect cell's highest level, moved by r²SCAN's step from its k-point to the true top, and the gap of 2.2 eV is HSE06's by our DFT code. These values leave out spin–orbit coupling, which hardly changes the ground state's gap.", "With r²SCAN, VASP also relaxed the states that are stable or nearly so in a larger supercell, of 160 atoms whose images lie 12.9 Å apart, and corrected them likewise. That changed their energies by −0.40 eV at +4, −0.41 eV at +3, −0.22 eV at +2, −0.11 eV at +1, +0.01 eV at 0, +0.01 eV at −1, +0.04 eV at −2 and +0.08 eV at −3. HSE06 wasn't run in that cell, and its energies at those charges are given the same changes. A still larger cell might move a level by up to as much again, either way.", "Its levels in HSE06 aren't settled, since not every run finished soundly.", "Counting from the valence-band top, the study from r²SCAN's energies, in the same gap, has (+3/+2) at 0.93 eV; (+2/−2) at 1.22 eV; (−2/−3) at 1.33 eV. Not all of that study's levels are settled.", "These further numbers aren't settled. By HSE06's own states, at +2, +1, 0, −1, −2, −3 and −4, (+2/−3) lies 1.08 eV below the conduction-band bottom, and the metastable (+2/+1) lies 0.44 eV below the conduction-band bottom."]}, "run_times": {"this_property": ["Our DFT code, r²SCAN single point (16 atoms, 48 k-points): 7 s on 4 vCPUs (AMD EPYC).", "Our DFT code, HSE06 single point with band energies (16 atoms, 81 k-points, bands at 10 k-points): 2.4 min on 16 vCPUs (AMD EPYC).", "Our DFT code, r²SCAN single point with band energies (16 atoms, 96 k-points, bands at 4 k-points): 10 s on 4 vCPUs (AMD EPYC).", "Our DFT code, r²SCAN DFPT Γ-point phonons, permittivity and Born charges with their ground state (16 atoms, 80 k-points, further k-points of its own for the field's response): 58 s on 16 vCPUs (Intel Xeon).", "pydefect, finite-size charge corrections, 166 runs: 1 to 4 s each on 4 vCPUs, summing to 7.2 min.", "Its runs, timed or not, include those on the perfect crystal, and the semilocal search for the defect's structures."]}}